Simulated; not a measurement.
{"formula": "Y2CoGa8", "space_group": "P4/mmm", "property": "surface energy and work function", "of": {"face": "(0 0 1)", "terminations": ["2 Ga, with YGa at 2.17 Å beneath it as cut", "YGa, with 2 Ga at 2.08 Å beneath it as cut"]}, "method": {"name": "r²SCAN on a slab", "program": "dft", "known_error": "In our r²SCAN tests, work functions were 0.2 eV too low on average and up to 0.7 (37 faces of 16 crystals), and five elements' mean surface energies within 21% of measurement; compounds' are untested."}, "notes": ["The surface stress is rough: in our test on one face of a metal, it went from 0.8 to 1.9 N/m with the mesh and the thickness.", "The cut breaks 22.6 Ga–Ga (3.03 Å) and 22.6 Y–Ga (3.00 Å) bonds per nm², for the two new faces together.", "The slab's two sides differ, so its energy and stress are their means, and any pair of numbers is in the order of the terminations.", "The slab is bare and stoichiometric. A learned potential (PET-OMat) chose its cut and starting positions, from which r²SCAN relaxed it, with its middle held. A reconstruction may have been missed, and no other thickness was tried.", "The remaining notes are on the crystal's structure and ground state.", "r²SCAN puts the magnetic metals Cr, Fe and Co too low in energy beside many of their compounds, so one that has been made can seem unstable, most of all where that element is among its competing phases."], "caution": "Some of these results are doubtful; see the notes after them.", "structure": {"cell": {"a": 4.206, "c": 11.024}, "sites": [["Y", "2g", 0, 0, 0.3055], ["Co", "1a", 0, 0, 0], ["Ga", "2e", 0, 0.5, 0.5], ["Ga", "2h", 0.5, 0.5, 0.3017], ["Ga", "4i", 0, 0.5, 0.1151]], "relaxed_in": "r²SCAN", "starting_structure": "a calculated one from the Materials Project", "slab": {"atoms": 22, "thickness_A": 11.0, "surface_cell": {"a": 4.21, "b": 8.41, "gamma": 90.0}}}, "values": {"mean_surface_energy_J_per_m2": 0.81, "work_function_eV": [4.33, 3.42], "mean_tensile_surface_stress_averaged_over_directions_N_per_m": 1.8, "outer_atoms_move_out_from_slab_middle_A": [{"Ga": {"least": -0.06, "greatest": 0.21}}, {"Y": -0.04, "Ga": -0.16}]}, "ground_state": {"method": "r²SCAN", "program": "dft", "energy_above_hull_meV_per_atom": 21, "magnetic_order": "none"}, "notes_on_the_results": {"notes": ["Relaxing forms new Ga–Ga bonds of 3.18 Å in place of severed ones, and doubles the face's cell.", "It moves Ga atoms by up to 2.1 Å, so the values are of a face that has rearranged, and may no longer end as it was cut."]}, "run_times": {"this_property": ["The learned potential PET-OMat, first guess at the structure, which DFT may not use (11 atoms): 8 s on 4 vCPUs (Intel Xeon).", "The learned potential PET-OMat, screening and relaxations of candidate slabs, 3 runs (at most 112 atoms): from 48 s (1 face) to 6.2 min (12 faces) on 16 vCPUs, summing to 10 min.", "r²SCAN relaxation in a fixed cell, 4 runs (cell with vacuum): from 47 s (33 atoms, 36 k-points, 5 steps) to 4.9 min (66 atoms, 20 k-points, 13 steps) on 16 vCPUs (AMD EPYC), summing to 8.3 min.", "r²SCAN single point, 8 runs: from 23 s (11 atoms, 1,105 k-points) to 1.7 min (66 atoms, 35 k-points, cell with vacuum) on 16 vCPUs (AMD EPYC), summing to 6.7 min.", "Together these used 6.7 vCPU-hours.", "These runs were for 4 cuts of its faces together."]}}